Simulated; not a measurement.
{"formula": "Ba2BiTaO6", "space_group": "Fm-3m", "property": "dielectric response", "method": {"name": "r²SCAN perturbation theory, at 0 K", "program": "dft", "known_error": "In our tests of r²SCAN on salts of Pb or Bi, without spin–orbit coupling, no electronic permittivity under 10 was compared with a measurement."}, "notes": ["The indices and the reflectance, at normal incidence, hold well below the gap and above the vibrations, and the polarisability is by Clausius and Mossotti's relation.", "Tensors have x along a and y in the plane of a and b, and a Born tensor is that of the atom at its site's listed position, with a row for each direction of the field.", "The listed frequencies are harmonic, at Γ and transverse, with each degenerate set given once, and a negative one is imaginary. Stability away from Γ wasn't calculated.", "The remaining notes are on the crystal's structure and ground state.", "A real form can lie above another if it is made at high pressure or temperature. DFT can also misrank two forms, as r²SCAN puts rutile above anatase, and hcp Co above bcc.", "With spin–orbit coupling a gap in r²SCAN is usually too narrow, so it needn't be nearer the real one than the gap without."], "caution": "Some of these results are doubtful; see the notes after them.", "structure": {"cell": {"a": 8.605}, "sites": [["Ba", "8c", 0.25, 0.25, 0.25], ["Bi", "4a", 0, 0, 0], ["Ta", "4b", 0.5, 0.5, 0.5], ["O", "24e", 0.2692, 0, 0]], "relaxed_in": "r²SCAN", "starting_structure": "a calculated one from the Materials Project"}, "values": {"static_permittivity": null, "electronic_permittivity": 5.05, "ionic_permittivity": null, "refractive_index": 2.25, "principal_refractive_indices": [2.248, 2.248, 2.248], "birefringence": 0.0, "reflectance_below_the_gap": 0.148, "electronic_polarisability_Å3_per_formula_unit": 21.9, "static_permittivity_tensor": null, "electronic_permittivity_tensor": [[5.05, 0, 0], [0, 5.05, 0], [0, 0, 5.05]], "born_charges_e": [{"site": "Ba", "mean": 2.76}, {"site": "Bi", "mean": 5.42}, {"site": "Ta", "mean": 7.7}, {"site": "O", "mean": -3.11, "tensor": [[-5.85, 0, 0], [0, -1.73, 0], [0, 0, -1.73]]}], "infrared_active_frequencies_cm-1": [40, 117, 229, 410], "permittivity_that_each_adds": null, "other_optical_frequencies_cm-1": [-127, 79, 139, 346, 576, 809], "highest_polar_longitudinal_frequency_cm-1": 665}, "ground_state": {"method": "r²SCAN", "program": "dft", "energy_above_hull_meV_per_atom": 25, "magnetic_order": "none"}, "notes_on_the_results": {"notes": ["The static permittivity is too unsure to count as a result. A vibration at Γ is imaginary, at 127i cm⁻¹, so in r²SCAN the crystal would distort, unless zero-point motion or heat holds it. The ions' response holds only at a minimum. Moving the atoms along the vibration at 127i cm⁻¹ would lower the space group to I4/m, R-3 or C2/m, or further, depending on how its components are combined. As calculated, the static permittivity would be 337.", "The lowest optical vibration's kinetic energy is 100% O, and the highest one's 100% O.", "The structure's symmetry forbids piezoelectricity.", "The remaining notes are on the crystal's structure and ground state.", "Another structure of this formula, one from the Materials Project in space group C2/m, lies 15 meV per atom below the crystal.", "Without spin–orbit coupling, a wide gap in r²SCAN of an oxide of Bi is typically within about 10% of the measured edge of absorption."]}, "run_times": {"this_property": ["r²SCAN DFPT Γ-point phonons, permittivity and Born charges with their ground state (10 atoms, 5×5×5 k-mesh, further k-points of its own for the field's response): 25 s on 16 vCPUs (AMD EPYC)."]}}